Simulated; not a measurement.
{"formula": "YScSe3", "space_group": "Pnma", "property": "lattice thermal conductivity", "of": {"temperature_K": 300}, "method": {"name": "the phonons' Boltzmann equation with three-phonon, four-phonon and isotope scattering, and wave-like tunnelling between branches, on forces from r²SCAN", "program": "The DFT code, phono3py 4.13 and FourPhonon 1.3, with our own scripts for the force constants", "known_error": "In our test of r²SCAN near 300 K on 44 crystals that are bonded in three dimensions, it lay typically 13% above single crystals' measured values and 50% above polycrystals', and one in ten was off by a factor of 2."}, "notes": ["Y and Sc are ordered here on sites with like surroundings, over which a real sample may mix them at random. The conductivity is the ordered model's. Scattering by disorder is left out, so the disordered alloy's may be several times lower, above all where it mixes unlike masses.", "The conductivity is a mean over directions, for the perfect lattice as it is at 0 K, whether or not that survives to this temperature.", "The force constants were fitted to the forces in 70 randomly displaced supercells, with Born charges found by perturbation theory with r²SCAN.", "The strongest bonds set the cubic forces' share, which says little of a loosely held atom.", "The carriers' medians are weighted by the heat that each mode carries, and that of the free path needn't be the product of the other two. These medians follow whichever modes still carry the heat, so more scattering can raise them.", "Branches are counted from the lowest at each wavevector.", "The phonons' mesh has 315 wavevectors, and a listed mode's share of the heat is that of all its equivalent wavevectors together. The modes nearest Γ also stand for the longer waves that the mesh misses, so their shares, and those of the lowest frequencies, depend on the mesh. The four-phonon rates are sampled at random, so the lifetime and share of a mode that is scattered mostly that way can be far off.", "Tunnelling between branches is in the conductivity, and is left out of the shares of the heat and of the medians.", "An element's sites are numbered in the order in which the structure lists them.", "Wavevectors q are in the reciprocal axes of the conventional cell.", "The remaining notes are on the crystal's structure and ground state.", "The gap in r²SCAN is typically 20 to 30% too narrow, by our tests."], "values": {"conductivity_W_per_m_K": 1.7, "conductivity_by_axis_W_per_m_K": {"a": 1.9, "b": 1.6, "c": 1.5}, "isotopically_pure_conductivity_W_per_m_K": 1.7, "conductivity_in_100_nm_grains_W_per_m_K": 1.4, "conductivity_by_axis_within_one_100_nm_grain_W_per_m_K": {"a": 1.5, "b": 1.4, "c": 1.2}, "frequency_below_which_heat_is_carried_in_100_nm_grains_cm-1": {"50%": 60, "90%": 183}, "percent_of_heat_by_the_lowest_three_branches_in_100_nm_grains": 33, "lattice_thermal_diffusivity_mm2_per_s": 1.0, "isochoric_heat_capacity_MJ_per_m3_K": 1.62, "heat_carriers": {"median_free_path_nm": 8.2, "median_speed_km_per_s": 1.8, "median_lifetime_ps": 4.9, "percent_of_heat_capacity_that_carries_half_the_heat": 1.7}, "frequency_below_which_heat_is_carried_cm-1": {"50%": 47, "90%": 166}, "percent_of_heat_by_frequency_cm-1": {"0 to 25": 23, "25 to 50": 30, "50 to 75": 16, "75 to 100": 7, "100 to 125": 8, "125 to 150": 5, "150 to 175": 3, "175 to 200": 3, "200 to 225": 2, "over 225": 4}, "percent_of_heat_by_branch": {"1": 11, "2": 16, "3": 10, "4": 19, "5": 5, "6": 3, "7 to 60": 35}, "modes_that_carry_the_most_heat": [{"branch": 4, "at": "q = (1/7, 0, 0)", "equivalent_wavevectors": 2, "frequency_cm-1": 35, "speed_km_per_s": 5.2, "lifetime_ps": 20, "percent_of_heat": 4.2}, {"branch": 2, "at": "q = (1/7, 0, 1/9)", "equivalent_wavevectors": 4, "frequency_cm-1": 22, "speed_km_per_s": 2.5, "lifetime_ps": 49, "percent_of_heat": 3.9}, {"branch": 4, "at": "q = (0, 0, 1/9)", "equivalent_wavevectors": 2, "frequency_cm-1": 25, "speed_km_per_s": 4.3, "lifetime_ps": 34, "percent_of_heat": 3.9}, {"branch": 4, "at": "q = (1/7, 0, 1/9)", "equivalent_wavevectors": 4, "frequency_cm-1": 43, "speed_km_per_s": 4.8, "lifetime_ps": 12, "percent_of_heat": 3.3}, {"branch": 2, "at": "q = (0, 1/5, 0)", "equivalent_wavevectors": 2, "frequency_cm-1": 18, "speed_km_per_s": 2.7, "lifetime_ps": 35, "percent_of_heat": 1.9}, {"branch": 4, "at": "q = (0, 1/5, 0)", "equivalent_wavevectors": 2, "frequency_cm-1": 28, "speed_km_per_s": 3.6, "lifetime_ps": 18, "percent_of_heat": 1.9}, {"branch": 2, "at": "q = (1/7, 0, 0)", "equivalent_wavevectors": 2, "frequency_cm-1": 19, "speed_km_per_s": 2.9, "lifetime_ps": 30, "percent_of_heat": 1.9}, {"branch": 2, "at": "q = (0, 0, 1/9)", "equivalent_wavevectors": 2, "frequency_cm-1": 16, "speed_km_per_s": 2.8, "lifetime_ps": 37, "percent_of_heat": 1.8}], "heat_capacity_weighted_anharmonic_linewidth_percent_of_frequency": 2.2, "cubic_forces_at_classical_thermal_displacements_percent_of_harmonic": 18, "four_phonon_percent_of_heat_carrying_phonons_scattering": 17, "tunnelling_percent_of_conductivity": 17}, "structure": {"cell": {"a": 7.321, "b": 9.966, "c": 6.662}, "sites": [["Y", "4c", 0.1065, 0.25, 0.4559], ["Sc", "4a", 0, 0, 0], ["Se", "4c", 0.4541, 0.25, 0.6476], ["Se", "8d", 0.1824, 0.5712, 0.6731]], "relaxed_in": "r²SCAN", "starting_structure": "a calculated one from the Alexandria database"}, "ground_state": {"method": "r²SCAN", "program": "dft", "energy_above_hull_meV_per_atom": 22, "magnetic_order": "none"}, "notes_on_the_results": {"notes": ["The conductivity would be 20% higher without four-phonon scattering, and unchanged in the relaxation-time approximation.", "Our own correction for the longest sound waves, which phono3py's mesh samples poorly, gives 11% of the conductivity.", "The grains' walls are taken to scatter every phonon. The conductivity in grains includes 0.29 W/(m K) of tunnelling, which was calculated again with the walls' scattering added to the modes' widths. The values by axis within one grain include tunnelling.", "Tunnelling isn't calculated again for the mean values without four-phonon scattering and with one isotope of each element, but is held at 0.29 W/(m K).", "By the fitted force constants, the lowest optical mode at Γ is 17 cm⁻¹, with 64% of its kinetic energy on Se (59% on Se2) and 29% on Y; and the lowest mode of the waves that double the cell, at q = (0, 1/2, 0), is 30 cm⁻¹, moving the atoms mostly along c, with 63% of its kinetic energy on Se (47% on Se2 and 16% on Se1), 27% on Y and 11% on Sc. Under 40 cm⁻¹ the fit can be off by tens of cm⁻¹, and can hide a weak instability. A mode can be low because its atoms are heavy, so these shares needn't show which atom is held most loosely.", "A separate calculation of its harmonic spectrum, by frozen waves, found no imaginary mode at its own wavevectors."]}, "run_times": {"this_property": ["Drawing of randomly displaced supercells: 1 s on 4 vCPUs (AMD EPYC).", "r²SCAN single point, 74 runs: from 12 s (60 atoms, 2×2×2 k-mesh) to 5.0 min (100 atoms, 12 k-points) on 16 vCPUs, summing to 43 min.", "r²SCAN DFPT permittivity and Born charges with their ground state (20 atoms, 36 k-points, further k-points of its own for the field's response): 49 s on 16 vCPUs (AMD EPYC).", "phono3py and FourPhonon, phonon Boltzmann transport with three-phonon scattering and randomly sampled four-phonon processes, after a fit of force constants to given forces (20 atoms, 315 three-phonon q-points): 4.8 min on 16 vCPUs (AMD EPYC).", "Together these used 13 vCPU-hours."]}}